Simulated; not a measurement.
{"formula": "Sm4N2S3", "space_group": "C2/m", "property": "phonon spectrum", "method": {"name": "harmonic phonons by finite displacements in r²SCAN", "program": "Our DFT code for the forces and phonopy 4.13 for the interpolation, with our own scripts for the force constants and sums", "known_error": "In our tests of r²SCAN on insulators without moments, the highest optical frequency at Γ, without any longitudinal shift, was typically 1.3% from the measured one (91 crystals) and the entropy at 298 K 1.2% (62), with nine in ten within about 6 and 4%, but one soft polar mode was 30% too low."}, "notes": ["The force constants are from frozen waves at 6 distinct wavevectors, on a superlattice that is at least 7 Å across.", "The LO–TO splitting is from Born charges and ε∞ found by perturbation theory in our DFT code with r²SCAN.", "The optical frequencies at Γ are without the shift of the longitudinal modes.", "On a superlattice under 10 Å across the displacements may be off by 5% or more, since it has few of the long waves on which they rest.", "The sums over the modes are given whether or not the crystal survives to each temperature, and leave out anharmonicity and thermal expansion.", "The sums also lack the part of the 4f electrons that are held in the core.", "An instability between the calculated wavevectors could be missed, as could a weak one to a uniform strain.", "The Debye temperature is that of a Debye spectrum with the same mean frequency, and can lie far from the usual one, which rests on the sound waves.", "The dispersion's lines are in the reciprocal axes of the conventional cell, and run from Γ up to the wave that doubles the primitive cell. A point with * is interpolated, which is least sure for the lowest branches, and can make a real mode imaginary. At ζ = 0 the longitudinal modes have their shift for that direction. On a superlattice under 10 Å across, a low mode with * can be off by half or more, as one was in our test of HfVGe.", "Wavevectors q are in the reciprocal axes of the conventional cell.", "Our tests of these vibrations against measurement had no crystal with a partly filled 4f shell in the core.", "The remaining notes are on the crystal's structure and ground state.", "Sm is calculated as trivalent, with its 4f electrons held in the core, so their moment and levels are left out. Its PAW file is pslibrary's, regenerated with an added f projector that was set by agreement with VASP.", "Sm's empty 4f level may really lie below the conduction band, and narrow the gap.", "The gap in r²SCAN is typically 20 to 30% too narrow, by our tests."], "caution": "The crystal's structure or ground state is in some doubt; see the notes after the results.", "structure": {"cell": {"a": 13.246, "b": 3.927, "c": 10.137, "beta": 128.82}, "sites": [["Sm", "4i", 0.2439, 0, 0.3529], ["Sm", "4i", 0.4367, 0, 0.1441], ["N", "4i", 0.3543, 0, 0.6397], ["S", "2a", 0, 0, 0], ["S", "4i", 0.1698, 0, 0.781]], "relaxed_in": "r²SCAN", "starting_structure": "a measured one from the Crystallography Open Database"}, "values": {"has_imaginary_modes": false, "highest_frequency_cm-1": 671, "optical_frequencies_at_gamma_cm-1": [81, 84, 88, 107, 114, 118, 133, 157, 165, 170, 202, 212, 216, 226, 239, 239, 263, 281, 342, 389, 398, 476, 561, 637], "highest_longitudinal_frequency_at_gamma_cm-1": 671, "frequencies_at_zone_boundary_cm-1": {"q = (1, 0, 1/2)": [41, 57, 76, 81, 82, 89, 100, 102, 115, 134, 143, 146, 182, 202, 221, 222, 225, 232, 247, 282, 309, 342, 392, 397, 504, 580, 647], "q = (0, 0, 1/2)": [42, 52, 54, 57, 84, 86, 98, 118, 130, 132, 146, 158, 189, 195, 212, 219, 227, 240, 263, 263, 299, 345, 386, 396, 477, 641, 655], "q = (1, 0, 0)": [62, 65, 73, 76, 81, 83, 96, 115, 120, 132, 142, 154, 182, 191, 220, 225, 230, 234, 245, 276, 312, 344, 392, 396, 496, 586, 663], "q = (1/2, 1/2, 0)": [82, 90, 92, 95, 113, 116, 126, 128, 129, 137, 141, 162, 183, 189, 215, 244, 253, 254, 259, 266, 280, 380, 384, 443, 447, 597, 600], "q = (1/2, 1/2, 1/2)": [85, 89, 96, 100, 111, 119, 119, 126, 127, 136, 146, 156, 182, 193, 215, 246, 253, 254, 259, 267, 278, 380, 383, 444, 450, 595, 600]}, "dispersion_cm-1": {"(ζ, 0, 0)": {"ζ = 0": [0, 0, 0, 81, 84, 88, 112, 114, 118, 150, 157, 165, 174, 202, 212, 226, 227, 239, 242, 263, 300, 342, 389, 398, 483, 637, 653], "ζ = 1/2*": [41, 44, 63, 79, 80, 90, 104, 110, 116, 140, 150, 158, 179, 199, 216, 226, 228, 237, 247, 265, 306, 344, 387, 396, 492, 614, 658], "ζ = 1": [62, 65, 73, 76, 81, 83, 96, 115, 120, 132, 142, 154, 182, 191, 220, 225, 230, 234, 245, 276, 312, 344, 392, 396, 496, 586, 663]}, "(0, ζ, 0)": {"ζ = 0": [0, 0, 0, 81, 84, 90, 107, 114, 118, 133, 157, 165, 170, 202, 216, 226, 239, 239, 259, 263, 281, 389, 398, 458, 476, 561, 637], "ζ = 1/2*": [86, 88, 93, 102, 113, 116, 118, 124, 127, 137, 144, 163, 185, 187, 217, 247, 252, 252, 258, 267, 280, 381, 384, 440, 453, 597, 598], "ζ = 1": [62, 65, 73, 76, 81, 83, 96, 115, 120, 132, 142, 154, 182, 191, 220, 225, 230, 234, 245, 276, 312, 344, 392, 396, 496, 586, 663]}, "(0, 0, ζ)": {"ζ = 0": [0, 0, 0, 81, 84, 88, 113, 114, 118, 143, 157, 165, 170, 202, 212, 217, 226, 239, 262, 263, 298, 342, 389, 398, 476, 637, 659], "ζ = 1/4*": [23, 29, 47, 72, 73, 95, 107, 118, 119, 144, 147, 160, 181, 200, 212, 218, 227, 239, 263, 263, 299, 344, 387, 397, 476, 638, 657], "ζ = 1/2": [42, 52, 54, 57, 84, 86, 98, 118, 130, 132, 146, 158, 189, 195, 212, 219, 227, 240, 263, 263, 299, 345, 386, 396, 477, 641, 655]}}, "density_of_states": {"bin_width_cm-1": 40, "percent_of_modes": [1, 7, 19, 17, 8, 7, 18, 1, 0, 6, 4, 3, 1, 0, 3, 3, 1]}, "mean_frequency_cm-1": 233, "mean_frequency_by_element_cm-1": {"Sm": 128, "N": 463, "S": 220}, "debye_temperature_of_the_mean_frequency_K": 448, "widest_gap_cm-1": 46, "branch_groups": [{"branches": 14, "range_cm-1": [0, 202], "kinetic_energy_percent": {"Sm": 81, "S": 17}}, {"branches": 7, "range_cm-1": [212, 318], "kinetic_energy_percent": {"S": 91}}, {"branches": 4, "range_cm-1": [342, 515], "kinetic_energy_percent": {"N": 94}}, {"branches": 2, "range_cm-1": [561, 671], "kinetic_energy_percent": {"N": 96}}], "zero_point_energy_meV_per_atom": 43.4, "vibrational_free_energy_meV_per_atom": {"50 K": 43, "100 K": 40, "200 K": 24, "298 K": -1, "600 K": -119, "1000 K": -334}, "vibrational_entropy_J_per_K_mol_atoms": {"50 K": 2.8, "100 K": 9.2, "200 K": 20.5, "298 K": 28.8, "600 K": 45.0, "1000 K": 57.5}, "isochoric_heat_capacity_J_per_K_mol_atoms": {"50 K": 5.9, "100 K": 12.9, "200 K": 19.4, "298 K": 21.9, "600 K": 24.1, "1000 K": 24.6}, "isochoric_specific_heat_at_298_K_J_per_g_K": 0.272, "mean_on_site_force_constant_N_per_m": {"Sm": 182, "N": 189, "S": 100}, "rms_displacement_along_one_axis_at_298_K_Å": {"Sm": 0.074, "N": 0.081, "S": 0.09}, "rms_displacement_along_one_axis_at_0_K_Å": {"Sm": 0.033, "N": 0.055, "S": 0.052}, "rms_displacement_by_axis_at_298_K_Å": {"Sm": {"a": 0.076, "b": 0.07, "c": 0.074}, "N": {"a": 0.088, "b": 0.077, "c": 0.083}, "S": {"a": 0.085, "b": 0.077, "c": 0.086}}}, "ground_state": {"method": "r²SCAN", "program": "our DFT code", "energy_above_hull_meV_per_atom": 0, "magnetic_order_without_4f_moments": "none"}, "notes_on_the_results": {"notes": ["The zone's boundary is listed only where a wave doubles the cell. The softest mode there has 90% of its kinetic energy on Sm.", "The remaining notes are on the crystal's structure and ground state.", "Learned potentials relaxed some other structures of this formula and put them higher, and DFT didn't calculate them, so one may still be lower."]}, "run_times": {"this_property": ["Our DFT code, r²SCAN single point, 21 runs (9 atoms, 128 k-points): 28 to 47 s each on 4 vCPUs (AMD EPYC), summing to 13 min.", "Our DFT code, r²SCAN single point, 60 runs (18 atoms, 64 k-points): 14 to 25 s each on 16 vCPUs (AMD EPYC), summing to 19 min.", "Our DFT code, r²SCAN DFPT permittivity and Born charges with their ground state (9 atoms, 81 k-points, 160-point k-mesh for the field's response in a reduced basis, 336-point k-mesh for the sum of the electric susceptibility): 2.0 min on 16 vCPUs (AMD EPYC).", "phonopy, phonon spectrum and thermal properties from given force constants (9 atoms): 4 s on 4 vCPUs (AMD EPYC).", "phonopy, phonon density of states from given force constants (9 atoms): 2 s on 4 vCPUs (AMD EPYC).", "phonopy, phonon dispersion from given force constants (9 atoms): 2 s on 4 vCPUs (AMD EPYC).", "Together these used 6.4 vCPU-hours."]}}